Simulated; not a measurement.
{"material": "Si₀.₉₀₆₂₅Sn₀.₀₉₃₇₅/Si₀.₃₇₅Ge₀.₆₂₅ on Si(001)", "family": "junctions of silicon, germanium and tin", "design": {"substrate": "Si", "face": "001", "first": "Si0.90625Sn0.09375", "second": "Si0.375Ge0.625"}, "junction": "Si₀.₉₀₆₂₅Sn₀.₀₉₃₇₅/Si₀.₃₇₅Ge₀.₆₂₅ on Si(001)", "substrate": "Si", "face": "001", "method": "VASP 6.6.1, with our DFT code for larger cells. Each layer is strained to the substrate's lattice and relaxed in r²SCAN+rVV10. Its band edges are HSE06's, plus the shift that spin–orbit coupling gives the valence edge in r²SCAN. A superlattice of the two, relaxed in r²SCAN, lines them up. An alloy's conduction edge is the centre of its lowest unfolded valley. An alloy's valence edge comes from the centre of its cell's three top levels, split again by the standard three-band formula, with its parents' calculated splitting under this strain and the cell's own strength of spin–orbit coupling. For both layers, our DFT code then relaxed the small cell and several random ones of 256 atoms in r²SCAN+rVV10, under the same strain, and calculated their levels in HSE06. The random cells' mean edges take the place of the small cell's. They are lined up with that cell by the mean potential at their atoms. The two programs' energies are matched at the small cell's highest filled and lowest empty levels, and our DFT code's unfolded weights are scaled to match VASP's in the small cell. The superlattice, the spin–orbit shift and the structures that are shown are the small cell's. In each random cell, the top levels that the strain leaves within 0.1 eV of the highest are averaged and split again, and a valley's centre leaves out levels over 1 eV above its median.", "check_against_measurements": {"summary": "Against 19 measured junctions on (001), the barrier for holes missed by 0.10 eV on average, which passed narrowly. Most were measured by only one laboratory each, 17 have pure silicon as one side, and only three differ in tin, by up to 10%. The four barriers for electrons all join silicon to alloys with at most 35% germanium, so those in germanium-rich or tin alloys are unchecked, as are junctions of germanium with its tin alloys, the (110) face and the gaps.", "properties": {"barrier for holes": {"bar": "met", "least_change_taken_as_resolved": "0.2 eV"}, "barrier for electrons": {"bar": "missed, with only four measured junctions against the six needed, though those were 0.05 eV off on average", "least_change_taken_as_resolved": "0.2 eV"}}}, "limits": "The atoms are at rest and the interfaces abrupt. Each layer is taken as coherent and uniform, whether or not it could be grown so. This method's gaps are mostly too small, by up to about 0.3 eV in cubic III–V compounds, 0.5 in cubic II–VI ones and 0.9 in ZnO, so it can close a narrow gap that is really open. The random cells' standard errors are only from the scatter between them, and their edges aren't known to have converged with their size. A widely spread valley's centre is only a rough stand-in for a band edge, since real states lie below it. It depends a little on how the two programs' energies are matched, and on how far up its levels are counted. Alloys of very unlike anions can have partly localised states above their valence edge. The check against measurements was made without the larger cells, so it doesn't test that step.", "definition": "A barrier is the step in energy that a carrier meets in passing from the first layer into the second, as the mean of the superlattice's two interfaces. For electrons it is the second layer's conduction edge less the first's, and for holes the first layer's valence edge less the second's.", "barriers_eV": {"HSE06": {"electrons": 0.263, "holes": -0.317}, "HSE06 with spin–orbit coupling": {"electrons": 0.263, "holes": -0.327}}, "alignment_as_calculated": "of type II, with electrons in the first layer and holes in the second, whose edges lie 0.42 eV apart", "first_layer": {"material": "Si0.90625Sn0.09375", "cell": "one special quasirandom structure of 32 atoms, and 4 random cells of 256 for its edges", "unstrained_a_by_Vegards_law_A": 5.535, "mean_strain_in_plane_percent": -1.86, "strain_along_growth_axis_percent": 1.33, "mean_tensile_stress_in_plane_GPa": -3.2, "mean_bond_lengths_A": {"Si–Si": 2.35, "Si–Sn": 2.509, "Sn–Sn": 2.676}, "band_gap_eV": {"HSE06": 0.809, "HSE06 with spin–orbit coupling": 0.749}, "standard_errors_of_the_random_cells_mean_eV": {"valence_edge": 0.012, "conduction_edge": 0.001, "gap": 0.012}, "HSE06_valleys_above_conduction_edge_eV": {"Δ": [0.0, 0.0, 0.29], "X": [0.13, 0.13, 0.4], "L": [1.02, 1.02, 1.02, 1.02], "Γ": [2.01]}, "splitting_of_top_two_valence_bands_from_its_parents_under_this_strain_eV": 0.089, "small_cells_own_highest_level_above_the_valence_edge_eV": 0.15, "structure_before_relaxing": {"cell_A": [[7.682, 0.0, 0.0], [0.0, 7.682, 0.0], [0.0, 0.0, 11.267]], "symbols": ["Si", "Si", "Si", "Si", "Si", "Si", "Si", "Si", "Si", "Si", "Si", "Si", "Si", "Si", "Si", "Si", "Si", "Si", "Si", "Si", "Si", "Si", "Sn", "Si", "Si", "Si", "Si", "Si", "Si", "Sn", "Si", "Sn"], "positions_A": [[0.0, 0.0, 0.704], [1.92, 0.0, 2.113], [1.92, 1.92, 3.521], [0.0, 1.92, 4.929], [0.0, 0.0, 6.338], [1.92, 0.0, 7.746], [1.92, 1.92, 9.155], [0.0, 1.92, 10.563], [0.0, 3.841, 0.704], [1.92, 3.841, 2.113], [1.92, 5.762, 3.521], [0.0, 5.762, 4.929], [0.0, 3.841, 6.338], [1.92, 3.841, 7.746], [1.92, 5.762, 9.155], [0.0, 5.762, 10.563], [3.841, 0.0, 0.704], [5.762, 0.0, 2.113], [5.762, 1.92, 3.521], [3.841, 1.92, 4.929], [3.841, 0.0, 6.338], [5.762, 0.0, 7.746], [5.762, 1.92, 9.155], [3.841, 1.92, 10.563], [3.841, 3.841, 0.704], [5.762, 3.841, 2.113], [5.762, 5.762, 3.521], [3.841, 5.762, 4.929], [3.841, 3.841, 6.338], [5.762, 3.841, 7.746], [5.762, 5.762, 9.155], [3.841, 5.762, 10.563]]}, "structure_after_relaxing": {"cell_A": [[7.682, 0.0, 0.0], [0.0, 7.682, 0.0], [0.0, 0.0, 11.217]], "symbols": ["Si", "Si", "Si", "Si", "Si", "Si", "Si", "Si", "Si", "Si", "Si", "Si", "Si", "Si", "Si", "Si", "Si", "Si", "Si", "Si", "Si", "Si", "Sn", "Si", "Si", "Si", "Si", "Si", "Si", "Sn", "Si", "Sn"], "positions_A": [[0.041, -0.013, 0.749], [1.9, -0.006, 2.157], [1.902, 1.899, 3.499], [0.021, 1.895, 4.871], [0.025, 0.003, 6.257], [1.903, 0.017, 7.688], [1.913, 1.918, 9.124], [0.132, 1.914, 10.645], [0.021, 3.867, 0.728], [1.899, 3.847, 2.162], [1.917, 5.78, 3.488], [0.034, 5.777, 4.86], [0.136, 3.828, 6.154], [1.898, 3.816, 7.678], [1.813, 5.757, 9.001], [0.036, 5.786, 10.529], [3.807, 0.085, 0.857], [5.784, 0.016, 2.134], [5.78, 1.919, 3.529], [3.82, 1.895, 4.874], [3.82, -0.02, 6.283], [5.783, -0.07, 7.583], [5.747, 1.817, 9.237], [3.691, 1.91, 10.662], [3.82, 3.76, 0.836], [5.782, 3.823, 2.133], [5.762, 5.76, 3.507], [3.803, 5.776, 4.858], [3.7, 3.847, 6.181], [5.775, 3.918, 7.581], [5.892, 5.884, 9.099], [3.829, 5.778, 10.526]]}}, "second_layer": {"material": "Si0.375Ge0.625", "cell": "one special quasirandom structure of 32 atoms, and 4 random cells of 256 for its edges", "unstrained_a_by_Vegards_law_A": 5.568, "mean_strain_in_plane_percent": -2.44, "strain_along_growth_axis_percent": 1.58, "mean_tensile_stress_in_plane_GPa": -4.0, "mean_bond_lengths_A": {"Ge–Ge": 2.414, "Si–Ge": 2.374, "Si–Si": 2.342}, "band_gap_eV": {"HSE06": 0.755, "HSE06 with spin–orbit coupling": 0.685}, "standard_errors_of_the_random_cells_mean_eV": {"valence_edge": 0.004, "conduction_edge": 0.001, "gap": 0.003}, "HSE06_valleys_above_conduction_edge_eV": {"Δ": [0.0, 0.0, 0.39], "X": [0.17, 0.17, 0.49], "L": [0.5, 0.5, 0.5, 0.5], "Γ": [1.53]}, "splitting_of_top_two_valence_bands_from_its_parents_under_this_strain_eV": 0.109, "small_cells_own_highest_level_above_the_valence_edge_eV": 0.006, "structure_before_relaxing": {"cell_A": [[7.682, 0.0, 0.0], [0.0, 7.682, 0.0], [0.0, 0.0, 11.398]], "symbols": ["Si", "Ge", "Ge", "Ge", "Ge", "Ge", "Si", "Ge", "Si", "Ge", "Si", "Ge", "Ge", "Ge", "Ge", "Ge", "Si", "Si", "Si", "Ge", "Ge", "Ge", "Ge", "Si", "Si", "Ge", "Ge", "Si", "Ge", "Si", "Ge", "Si"], "positions_A": [[0.0, 0.0, 0.712], [1.92, 0.0, 2.137], [1.92, 1.92, 3.562], [0.0, 1.92, 4.987], [0.0, 0.0, 6.411], [1.92, 0.0, 7.836], [1.92, 1.92, 9.261], [0.0, 1.92, 10.686], [0.0, 3.841, 0.712], [1.92, 3.841, 2.137], [1.92, 5.762, 3.562], [0.0, 5.762, 4.987], [0.0, 3.841, 6.411], [1.92, 3.841, 7.836], [1.92, 5.762, 9.261], [0.0, 5.762, 10.686], [3.841, 0.0, 0.712], [5.762, 0.0, 2.137], [5.762, 1.92, 3.562], [3.841, 1.92, 4.987], [3.841, 0.0, 6.411], [5.762, 0.0, 7.836], [5.762, 1.92, 9.261], [3.841, 1.92, 10.686], [3.841, 3.841, 0.712], [5.762, 3.841, 2.137], [5.762, 5.762, 3.562], [3.841, 5.762, 4.987], [3.841, 3.841, 6.411], [5.762, 3.841, 7.836], [5.762, 5.762, 9.261], [3.841, 5.762, 10.686]]}, "structure_after_relaxing": {"cell_A": [[7.682, 0.0, 0.0], [0.0, 7.682, 0.0], [0.0, 0.0, 11.312]], "symbols": ["Si", "Ge", "Ge", "Ge", "Ge", "Ge", "Si", "Ge", "Si", "Ge", "Si", "Ge", "Ge", "Ge", "Ge", "Ge", "Si", "Si", "Si", "Ge", "Ge", "Ge", "Ge", "Si", "Si", "Ge", "Ge", "Si", "Ge", "Si", "Ge", "Si"], "positions_A": [[-0.025, 0.002, 0.735], [1.931, -0.03, 2.095], [1.924, 1.925, 3.511], [-0.035, 1.922, 4.915], [0.006, 0.003, 6.367], [1.933, 0.028, 7.812], [1.95, 1.917, 9.237], [0.021, 1.92, 10.632], [0.003, 3.841, 0.717], [1.932, 3.872, 2.091], [1.949, 5.756, 3.531], [0.024, 5.759, 4.922], [-0.025, 3.837, 6.387], [1.932, 3.815, 7.813], [1.946, 5.766, 9.243], [-0.013, 5.763, 10.656], [3.866, 0.004, 0.688], [5.75, 0.023, 2.09], [5.756, 1.897, 3.484], [3.874, 1.922, 4.916], [3.835, -0.024, 6.333], [5.75, -0.008, 7.786], [5.731, 1.946, 9.206], [3.822, 1.92, 10.631], [3.839, 3.838, 0.671], [5.751, 3.815, 2.087], [5.733, 5.786, 3.507], [3.82, 5.758, 4.921], [3.866, 3.864, 6.354], [5.75, 3.848, 7.788], [5.735, 5.735, 9.213], [3.853, 5.763, 10.652]]}}, "superlattice_before_relaxing": {"cell_A": [[7.682, 0.0, 0.0], [0.0, 7.682, 0.0], [0.0, 0.0, 33.794]], "symbols": ["Si", "Si", "Si", "Si", "Si", "Si", "Si", "Si", "Si", "Si", "Si", "Si", "Si", "Si", "Si", "Si", "Si", "Si", "Si", "Si", "Si", "Si", "Sn", "Si", "Si", "Si", "Si", "Si", "Si", "Sn", "Si", "Sn", "Si", "Si", "Si", "Si", "Si", "Si", "Si", "Si", "Si", "Si", "Si", "Si", "Si", "Si", "Si", "Si", "Si", "Ge", "Ge", "Ge", "Ge", "Ge", "Si", "Ge", "Si", "Ge", "Si", "Ge", "Ge", "Ge", "Ge", "Ge", "Si", "Si", "Si", "Ge", "Ge", "Ge", "Ge", "Si", "Si", "Ge", "Ge", "Si", "Ge", "Si", "Ge", "Si", "Si", "Ge", "Ge", "Ge", "Si", "Ge", "Si", "Ge", "Si", "Si", "Si", "Ge", "Si", "Ge", "Ge", "Si"], "positions_A": [[0.041, 7.669, 0.749], [1.9, 7.676, 2.157], [1.902, 1.899, 3.499], [0.021, 1.895, 4.871], [0.025, 0.003, 6.257], [1.903, 0.017, 7.688], [1.913, 1.918, 9.124], [0.132, 1.914, 10.645], [0.021, 3.867, 0.728], [1.899, 3.847, 2.162], [1.917, 5.78, 3.488], [0.034, 5.777, 4.86], [0.136, 3.828, 6.154], [1.898, 3.816, 7.678], [1.813, 5.757, 9.001], [0.036, 5.786, 10.529], [3.807, 0.085, 0.857], [5.784, 0.016, 2.134], [5.78, 1.919, 3.529], [3.82, 1.895, 4.874], [3.82, 7.662, 6.283], [5.783, 7.612, 7.583], [5.747, 1.817, 9.237], [3.691, 1.91, 10.662], [3.82, 3.76, 0.836], [5.782, 3.823, 2.133], [5.762, 5.76, 3.507], [3.803, 5.776, 4.858], [3.7, 3.847, 6.181], [5.775, 3.918, 7.581], [5.892, 5.884, 9.099], [3.829, 5.778, 10.526], [0.041, 7.669, 11.966], [1.9, 7.676, 13.374], [1.902, 1.899, 14.716], [0.021, 1.895, 16.088], [0.021, 3.867, 11.946], [1.899, 3.847, 13.379], [1.917, 5.78, 14.705], [0.034, 5.777, 16.077], [3.807, 0.085, 12.074], [5.784, 0.016, 13.351], [5.78, 1.919, 14.746], [3.82, 1.895, 16.091], [3.82, 3.76, 12.054], [5.782, 3.823, 13.351], [5.762, 5.76, 14.724], [3.803, 5.776, 16.075], [7.657, 0.002, 17.561], [1.931, 7.652, 18.92], [1.924, 1.925, 20.337], [7.647, 1.922, 21.741], [0.006, 0.003, 23.193], [1.933, 0.028, 24.638], [1.95, 1.917, 26.063], [0.021, 1.92, 27.457], [0.003, 3.841, 17.543], [1.932, 3.872, 18.917], [1.949, 5.756, 20.357], [0.024, 5.759, 21.747], [7.657, 3.837, 23.213], [1.932, 3.815, 24.639], [1.946, 5.766, 26.069], [7.669, 5.763, 27.481], [3.866, 0.004, 17.514], [5.75, 0.023, 18.916], [5.756, 1.897, 20.31], [3.874, 1.922, 21.741], [3.835, 7.658, 23.158], [5.75, 7.674, 24.612], [5.731, 1.946, 26.031], [3.822, 1.92, 27.457], [3.839, 3.838, 17.497], [5.751, 3.815, 18.913], [5.733, 5.786, 20.333], [3.82, 5.758, 21.747], [3.866, 3.864, 23.179], [5.75, 3.848, 24.614], [5.735, 5.735, 26.039], [3.853, 5.763, 27.478], [7.657, 0.002, 28.872], [1.931, 7.652, 30.232], [1.924, 1.925, 31.649], [7.647, 1.922, 33.053], [0.003, 3.841, 28.855], [1.932, 3.872, 30.228], [1.949, 5.756, 31.669], [0.024, 5.759, 33.059], [3.866, 0.004, 28.826], [5.75, 0.023, 30.228], [5.756, 1.897, 31.622], [3.874, 1.922, 33.053], [3.839, 3.838, 28.809], [5.751, 3.815, 30.225], [5.733, 5.786, 31.645], [3.82, 5.758, 33.059]]}, "superlattice_after_relaxing": {"cell_A": [[7.682, 0.0, 0.0], [0.0, 7.682, 0.0], [0.0, 0.0, 33.794]], "symbols": ["Si", "Si", "Si", "Si", "Si", "Si", "Si", "Si", "Si", "Si", "Si", "Si", "Si", "Si", "Si", "Si", "Si", "Si", "Si", "Si", "Si", "Si", "Sn", "Si", "Si", "Si", "Si", "Si", "Si", "Sn", "Si", "Sn", "Si", "Si", "Si", "Si", "Si", "Si", "Si", "Si", "Si", "Si", "Si", "Si", "Si", "Si", "Si", "Si", "Si", "Ge", "Ge", "Ge", "Ge", "Ge", "Si", "Ge", "Si", "Ge", "Si", "Ge", "Ge", "Ge", "Ge", "Ge", "Si", "Si", "Si", "Ge", "Ge", "Ge", "Ge", "Si", "Si", "Ge", "Ge", "Si", "Ge", "Si", "Ge", "Si", "Si", "Ge", "Ge", "Ge", "Si", "Ge", "Si", "Ge", "Si", "Si", "Si", "Ge", "Si", "Ge", "Ge", "Si"], "positions_A": [[-0.022, 7.679, 0.747], [1.929, 7.684, 2.045], [1.941, 1.885, 3.437], [0.028, 1.889, 4.797], [0.033, 0.011, 6.224], [1.9, 0.022, 7.676], [1.913, 1.918, 9.118], [0.143, 1.913, 10.649], [-0.014, 3.836, 0.758], [1.929, 3.83, 2.093], [1.92, 5.787, 3.412], [0.057, 5.777, 4.833], [0.145, 3.814, 6.115], [1.893, 3.81, 7.664], [1.811, 5.758, 8.987], [0.042, 5.792, 10.527], [3.862, -0.032, 0.722], [5.753, -0.021, 2.133], [5.744, 1.915, 3.49], [3.816, 1.89, 4.868], [3.815, 7.658, 6.274], [5.79, 7.614, 7.567], [5.747, 1.815, 9.239], [3.681, 1.907, 10.669], [3.854, 3.864, 0.733], [5.753, 3.852, 2.134], [5.76, 5.756, 3.532], [3.783, 5.777, 4.838], [3.693, 3.848, 6.167], [5.783, 3.916, 7.561], [5.897, 5.886, 9.091], [3.825, 5.784, 10.526], [0.06, 7.669, 11.98], [1.893, 7.673, 13.447], [1.887, 1.931, 14.77], [-0.006, 1.923, 16.157], [0.03, 3.872, 11.944], [1.893, 3.86, 13.404], [1.916, 5.76, 14.792], [-0.032, 5.767, 16.109], [3.786, 0.088, 12.097], [5.789, 0.028, 13.336], [5.797, 1.924, 14.741], [3.848, 1.923, 16.088], [3.811, 3.762, 12.059], [5.788, 3.821, 13.336], [5.764, 5.766, 14.685], [3.871, 5.767, 16.101], [7.651, -0.012, 17.5], [1.929, 7.647, 18.874], [1.919, 1.931, 20.292], [7.649, 1.923, 21.722], [0.008, 0.005, 23.188], [1.934, 0.029, 24.645], [1.95, 1.916, 26.081], [0.023, 1.919, 27.487], [-0.015, 3.86, 17.48], [1.929, 3.882, 18.858], [1.95, 5.756, 20.326], [0.027, 5.759, 21.732], [7.657, 3.837, 23.209], [1.933, 3.813, 24.646], [1.946, 5.765, 26.087], [7.669, 5.761, 27.512], [3.872, 0.006, 17.47], [5.753, 0.02, 18.882], [5.761, 1.897, 20.28], [3.871, 1.923, 21.713], [3.833, 7.662, 23.15], [5.749, 7.675, 24.617], [5.73, 1.947, 26.05], [3.819, 1.919, 27.485], [3.856, 3.843, 17.45], [5.754, 3.825, 18.888], [5.731, 5.791, 20.317], [3.816, 5.76, 21.732], [3.864, 3.862, 23.171], [5.748, 3.847, 24.619], [5.733, 5.733, 26.056], [3.852, 5.761, 27.507], [7.657, 0.001, 28.912], [1.932, 7.65, 30.282], [1.925, 1.916, 31.721], [7.636, 1.916, 33.131], [0.007, 3.838, 28.897], [1.933, 3.869, 30.291], [1.947, 5.761, 31.736], [0.011, 5.757, 33.131], [3.865, 0.003, 28.863], [5.749, 0.023, 30.275], [5.754, 1.897, 31.677], [3.885, 1.916, 33.139], [3.833, 3.835, 28.848], [5.749, 3.809, 30.265], [5.731, 5.778, 31.689], [3.831, 5.757, 33.129]]}, "run_times": ["r²SCAN+rVV10 relaxation of the 32-atom cell in our DFT code, 2 runs (32 atoms): 9 to 40 s each on 16 vCPUs (AMD EPYC, Intel Xeon).", "HSE06 levels of the 32-atom cell in our DFT code, 2 runs (32 atoms): 17 to 76 s each on 16 vCPUs (AMD EPYC, Intel Xeon).", "r²SCAN+rVV10 relaxation of a random cell of 256 atoms in our DFT code, 8 runs (256 atoms): 83 to 381 s each on 32 vCPUs (AMD EPYC, Intel Xeon).", "HSE06 levels of a random cell of 256 atoms in our DFT code, 4 runs (256 atoms): 17 to 18 s each on one H200.", "HSE06 levels of a random cell of 256 atoms in our DFT code, 4 runs (256 atoms): 25 to 28 s each on one H100."]}